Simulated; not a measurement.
{"formula": "C15H15NSe2", "space_group": "P-1", "property": "effective masses", "method": {"name": "r²SCAN+rVV10 without spin–orbit coupling or phonons, as the bare bands' conductivity masses, averaged over each edge's carriers at 300 K", "program": "The DFT code and BoltzTraP2 26.3.1"}, "notes": ["A carrier's mass is the harmonic mean over directions.", "The distance to the next band is the least at one k-point, among the states within 0.1 eV of the edge.", "A density-of-states mass gives the effective density of states at 300 K, and can lie under the conductivity mass where a band isn't parabolic.", "Values are capped at 50 mₑ. A heavier mass is only rough, and the interpolation's noise can make it far too light.", "Coordinates of k are in the reciprocal axes of the conventional cell.", "The remaining notes are on the crystal's structure and ground state.", "In a crystal of molecules, the gap in r²SCAN+rVV10 was typically 35 to 45% narrower than by G₀W₀ in our tests."], "values": {"electron_mass_mₑ": 3.0, "electron_masses_by_direction_mₑ": {"at 11° from a": 2.0, "at 7° from c": 2.8, "at 9° from the normal to the ac plane": 7.5}, "electron_density_of_states_mass_mₑ": 2.9, "effective_density_of_conduction_states_at_300_K_per_cm3": 1.2e+20, "conduction_bottom_at": "zone-boundary point k = (0.5, 0, −0.5)", "distance_to_the_next_conduction_band_eV": 0.01, "hole_mass_mₑ": 13, "hole_masses_by_direction_mₑ": {"at 3° from c": 4.8, "at 16° from [1−10]": "over 50", "at 18° from [110]": "over 50"}, "hole_density_of_states_mass_mₑ": 9.1, "effective_density_of_valence_states_at_300_K_per_cm3": 6.9e+20, "valence_top_at": "zone-boundary point k = (0.5, 0, 0)", "distance_to_the_next_valence_band_eV": 0.01}, "structure": {"cell": {"a": 8.255, "b": 8.909, "c": 9.431, "alpha": 100.81, "beta": 90.06, "gamma": 107.46}, "sites": [["C", "2i", 0.0309, 0.3075, 0.1074], ["C", "2i", 0.037, 0.25, 0.683], ["C", "2i", 0.1251, 0.7986, 0.4089], ["C", "2i", 0.1217, 0.14, 0.6998], ["C", "2i", 0.16, 0.2612, 0.1856], ["C", "2i", 0.1851, 0.4888, 0.3989], ["C", "2i", 0.2065, 0.1264, 0.1227], ["C", "2i", 0.2355, 0.349, 0.3225], ["C", "2i", 0.2478, 0.4597, 0.8199], ["C", "2i", 0.2799, 0.1973, 0.7749], ["C", "2i", 0.3037, 0.6325, 0.8963], ["C", "2i", 0.3242, 0.0767, 0.1917], ["C", "2i", 0.3453, 0.3595, 0.835], ["C", "2i", 0.3536, 0.2973, 0.3908], ["C", "2i", 0.398, 0.1625, 0.327], ["H", "2i", 0.0192, 0.2553, -0.0078], ["H", "2i", 0.05, 0.4705, 0.3788], ["H", "2i", 0.0568, 0.4372, 0.125], ["H", "2i", 0.0652, 0.0135, 0.6542], ["H", "2i", 0.1007, 0.7665, 0.5151], ["H", "2i", 0.1502, 0.0595, 0.0168], ["H", "2i", 0.1884, 0.9273, 0.4253], ["H", "2i", 0.2186, 0.5144, 0.5146], ["H", "2i", 0.2734, 0.6415, 1.0102], ["H", "2i", 0.3509, 0.1156, 0.7876], ["H", "2i", 0.3574, 0.9716, 0.1389], ["H", "2i", 0.4093, 0.3623, 0.4975], ["H", "2i", 0.4408, 0.6867, 0.8935], ["H", "2i", 0.469, 0.4074, 0.8931], ["H", "2i", 0.4893, 0.1259, 0.3842], ["N", "2i", 0.0992, 0.4052, 0.7436], ["Se", "2i", 0.1986, 0.7715, 0.8175], ["Se", "2i", 0.2927, 0.6931, 0.331]], "relaxed_in": "r²SCAN+rVV10", "starting_structure": "a measured one from the Crystallography Open Database"}, "ground_state": {"method": "r²SCAN+rVV10", "program": "dft", "energy_above_hull_meV_per_atom": 176, "magnetic_order": "none"}, "notes_on_the_results": {"notes": ["Holes, whose edge lies at the zone-boundary point k = (0.5, 0, 0): 4.82 mₑ at 3° from c, 65 at 16° from [1−10] and 84 at 18° from [110], with a harmonic mean of 12.8. Their density-of-states mass, with all bands and valleys, is 9.14 mₑ. At the edge's own wavevector, the next band lies 0.16 eV lower. Among the states within 0.1 eV of the edge, that vertical distance falls to about 0.01 eV."], "on_the_method": {"known_error": "We have no test on crystals of molecules or on bands as narrow as its electrons' and holes', whose masses depend strongly on the functional, and whose real carriers often hop as small polarons."}}, "run_times": {"this_property": ["r²SCAN+rVV10 single point with band energies, 5 runs (66 atoms, 18 k-points): from 11 s (bands at 21 k-points) to 60 s (bands at 320 k-points) on 16 vCPUs (AMD EPYC), summing to 2.8 min.", "BoltzTraP2, band interpolation and Boltzmann transport (66 atoms, 9 bands, 324 irreducible k-points): 6 s on 4 vCPUs (AMD EPYC).", "Together these used 45 vCPU-minutes."]}}